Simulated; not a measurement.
{"formula": "CaSeO4", "space_group": "I4_1/a", "property": "point defect", "of": {"defect": "interstitial Li"}, "method": {"name": "HSE06 supercell at one k-point, with the atoms held where r²SCAN left them after a search in PBEsol, and corrected for its size", "program": "VASP 6.6.1, with our DFT code for the band gap and the permittivities, and pydefect 0.10.1 for the correction"}, "notes": ["Charges from +1 to −1 were calculated, in a supercell of 60 atoms whose images lie 9.9 Å apart. There, at one mean-value k-point, away from Γ, VASP relaxed seven defect structures with PBEsol, and then, with r²SCAN, the best at each charge that the defect held. A relaxation stops, often at its first step in the second functional, once it is predicted to gain under 4 meV more in the first or 8 meV in the second, and that gain is counted. One that runs out of steps may have up to 50 meV left. The size correction (after Kumagai and Oba) uses a static permittivity of 8.7 to 10.1 by axis.", "Only its likeliest places were calculated, so a lower one may have been missed. Only the nearest neighbours are listed, so longer bonds may be left out.", "The remaining notes are on the crystal's structure and ground state.", "The gap in r²SCAN is typically 20 to 30% too narrow, by our tests."], "caution": "Some of these results are doubtful; see the notes after them.", "structure": {"origin_choice": 2, "cell": {"a": 5.055, "c": 11.631}, "sites": [["Ca", "4a", 0, 0.25, 0.125], ["Se", "4b", 0, 0.25, 0.625], ["O", "16f", 0.1319, 0.009, 0.7014]], "relaxed_in": "r²SCAN", "starting_structure": "a calculated one from the Materials Project"}, "values": {"host_band_gap_eV": 5.78, "stable_charges": [1, 0], "further_charges_may_be_stable": true, "transition_levels": [{"charges": "+1/0", "above_valence_band_eV": 4.55, "below_conduction_band_eV": 1.23}]}, "ground_state": {"method": "r²SCAN", "program": "our DFT code", "energy_above_hull_meV_per_atom": 0, "magnetic_order": "none"}, "notes_on_the_results": {"notes": ["VASP then ran HSE06 on three of the defect's structures and on the perfect cell, with the atoms held. Those are the states that were stable in r²SCAN or might become so, and the hybrid hasn't tested any other charge. The valence-band top is the perfect cell's highest level, moved by r²SCAN's step from its k-point to the true top, and the gap of 5.8 eV is HSE06's by our DFT code.", "The study in r²SCAN has these doubts. A charge more negative than 0 would be unusual for this defect, and isn't counted. Whether a charge more negative than 0 is stable isn't known, since that turns on an energy that this method can't give. The hybrid ran only on its structures, so a level beside a charge of −1 isn't settled here either.", "As the Fermi level rises through the gap, the defect's charge seems to go from +1 to 0, then −1. (+1/0) lies 4.55 eV above the valence-band top and 1.23 eV below the conduction-band bottom. (0/−1) isn't settled, and came out 4.57 eV above the valence-band top and 1.21 eV below the conduction-band bottom.", "Counting from the valence-band top, the study from r²SCAN's energies, in the same gap, has (+1/0) at 4.29 eV; (0/−1) at 4.45 eV. Not all of that study's levels are settled.", "At a charge of +1, it has 6 O at 1.98 to 2.15 Å. At a charge of 0, with one unpaired electron and 87% of the atoms' spin on two O and one Se, it has 6 O at 1.93 to 2.14 Å. At a charge of −1, it has 6 O at 1.88 to 2.16 Å.", "At a charge of −1, HSE06 leaves a force of 0.7 eV/Å, net of any in the perfect cell, on an atom, so that state might gain up to some tenths of an eV by relaxing.", "At a charge of +1 at least one starting structure didn't settle, or rearranged the whole cell, and is left out. At a charge of −1 the defect has more electrons than its kind usually holds. The extra electrons may be trapped on the host's atoms beside it, and no run shows whether they would be lower if trapped far away.", "HSE06 often makes so wide a gap too narrow, by a few tenths of an eV or, in the widest, by over 2 eV, so levels may lie further from one edge or both than is given, and one just inside the true gap may be missed.", "Another form of this crystal is 1 meV per atom lower, so this one may be unstable to a distortion that this supercell can't hold."], "on_the_method": {"known_error": "This sort of defect wasn't checked systematically, but donors' levels deeper than 0.1 eV were 0.3 eV from measured ones on average, and anion vacancies' 0.5 eV."}}, "run_times": {"this_property": ["Our DFT code, r²SCAN single point (12 atoms, 75 k-points): 6 s on 4 vCPUs (AMD EPYC).", "Our DFT code, HSE06 single point with band energies (12 atoms, 32 k-points, bands at 1 k-point): 21 s on 16 vCPUs (AMD EPYC).", "Our DFT code, r²SCAN single point with band energies (12 atoms, 128 k-points, bands at 4 k-points): 9 s on 4 vCPUs (AMD EPYC).", "Our DFT code, r²SCAN DFPT Γ-point phonons, permittivity and Born charges with their ground state (12 atoms, 75 k-points, further k-points of its own for the field's response): 24 s on 16 vCPUs (Intel Xeon).", "pydefect, finite-size charge corrections, 8 runs: 2 to 3 s each on 4 vCPUs, summing to 17 s.", "Its runs, timed or not, include those on the perfect crystal, and the semilocal search for the defect's structures."]}}